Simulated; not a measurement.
{"formula": "Ba2Al3", "space_group": "C2/c", "property": "Bader charges", "method": {"name": "r²SCAN, with Bader's analysis of the density", "program": "our DFT code", "known_error": "In our tests on over 100 crystals, our DFT code's and VASP's mean charges of an element differed by 0.01 e in the median, and by about 0.3 e at most, in perchlorates, where our DFT code's match a calculation with all the electrons."}, "notes": ["A Bader charge is not an oxidation state: in a salt it's usually smaller, and in an alloy it also counts how the atoms share the space.", "Our own script averages the atoms' charges, and gives any maximum of the density on a bond between two like atoms of a non-metal or metalloid to those atoms.", "Electrons between the atoms, as in an electride, count as an atom's unless the density has a maximum there."], "structure": {"cell": {"a": 11.711, "b": 7.381, "c": 7.785, "beta": 111.42}, "sites": [["Ba", "8f", 0.1765, 0.0701, 0.1612], ["Al", "4e", 0, 0.6976, 0.25], ["Al", "8f", 0.0643, 0.3818, 0.4351]], "relaxed_in": "r²SCAN", "starting_structure": "a calculated one from the Alexandria database"}, "values": {"mean_charges_e": {"Ba": 1.07, "Al": -0.71}, "mean_basin_volumes_Å3": {"Ba": 31.6, "Al": 31.2}}, "ground_state": {"method": "r²SCAN", "program": "our DFT code", "energy_above_hull_meV_per_atom": 63, "magnetic_order": "none"}, "run_times": {"this_property": ["Our DFT code, r²SCAN single point with Bader charges (10 atoms, 294 k-points): 14 s on 16 vCPUs (Intel Xeon)."]}}